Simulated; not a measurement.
{"formula": "NiMoF6", "space_group": "R-3", "property": "effective masses", "method": {"name": "r²SCAN+U without spin–orbit coupling or phonons, as the bare bands' conductivity masses, averaged over each edge's carriers at 300 K", "program": "The DFT code and BoltzTraP2 26.3.1"}, "notes": ["A carrier's mass is the harmonic mean over directions.", "The distance to the next band is the least at one k-point, among the states within 0.1 eV of the edge.", "A density-of-states mass is that of one band with both spins which would hold as many carriers.", "The moments are held in their order, which a real crystal may have lost at 300 K. Another order, even of nearly the same energy, can halve or double a heavy mass.", "These masses can depend strongly on the U, and with the same U two codes differed by a quarter in one of our tests. Real carriers in such a crystal may hop as small polarons, which are left out.", "Coordinates of k are in the reciprocal axes of the conventional cell.", "The remaining notes are on the crystal's structure and ground state.", "The gap in r²SCAN+U may be too narrow, but a U on Mo or W can also open a gap in a crystal that is really a metal.", "r²SCAN+U can choose the wrong magnetic order, or give one to a crystal that really has none."], "caution": "Some of these results are doubtful; see the notes after them.", "structure": {"cell": {"a": 5.046, "c": 14.029}, "sites": [["Ni", "3a", 0, 0, 0], ["Mo", "3b", 0, 0, 0.5], ["F", "18f", 0.0055, 0.3709, 0.2503]], "relaxed_in": "r²SCAN+U (U = 2.4 eV on Ni and 2.7 eV on Mo)", "starting_structure": "a guess, made by putting other elements into another crystal's structure, and relaxing or resizing it with learned potentials"}, "values": {"electron_mass_mₑ": 30, "electron_masses_by_direction_mₑ": {"in the ab plane": 36, "along c": 23}, "electron_density_of_states_mass_mₑ": 18, "effective_density_of_conduction_states_at_300_K_per_cm3": 1.9e+21, "conduction_bottom_at": "zone-boundary point k = (0.5, 0, 0.5)", "distance_to_the_next_conduction_band_of_its_spin_eV": 1.74, "distance_to_the_conduction_bottom_of_the_other_spin_eV": 1.14, "hole_mass_mₑ": 15, "hole_masses_by_direction_mₑ": {"in the ab plane": 14, "along c": 16}, "hole_density_of_states_mass_mₑ": 16, "effective_density_of_valence_states_at_300_K_per_cm3": 1.7e+21, "valence_top_at": "near k = (0.16, −0.02, 1.1)", "distance_to_the_next_valence_band_of_its_spin_eV": 0.0, "distance_to_the_valence_top_of_the_other_spin_eV": 1.74}, "ground_state": {"method": "r²SCAN+U", "program": "dft", "energy_above_hull_meV_per_atom": 0, "magnetic_order": "ferrimagnetic"}, "notes_on_the_results": {"notes": ["HSE06 puts the valence top at zone-boundary point k = (0, 0, 1.5), so the holes' masses may differ from these."], "on_the_method": {"known_error": "We have no test on magnets or on bands as narrow as its electrons' and holes', whose masses depend strongly on the functional and the U, and whose real carriers often hop as small polarons."}}, "run_times": {"this_property": ["r²SCAN+U single point with band energies, 4 runs (8 atoms, 432 k-points, spin-polarised): from 6 s (bands at 78 k-points) to 17 s (bands at 304 k-points) on 16 vCPUs (AMD EPYC), summing to 52 s.", "r²SCAN+U single point with band energies, 2 runs (8 atoms, 432 k-points, spin-polarised): 14 s (bands at 1 k-point) and 22 s (bands at 16 k-points) on 4 vCPUs (AMD EPYC).", "BoltzTraP2, band interpolation and Boltzmann transport (8 atoms, 3 bands, 358 irreducible k-points): 7 s on 4 vCPUs (AMD EPYC).", "Together these used 17 vCPU-minutes."]}}